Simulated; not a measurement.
{"fragment": "NH2", "formula": "H2N", "covered_by": "Br*, 4 in the cell, or 3.6 a nm²", "face": "Mo(110)", "about": "Part of a network of reactions for the thermal atomic layer deposition of Mo on itself. The slab was cut from the crystal at rev-vdW-DF2's lattice (a = 3.149 Å), and is 6.7 Å thick, with its lowest 50% of atoms held. In rev-vdW-DF2's tests of this slab with Cl, CO and an adatom, a finer k-mesh than the energies' moved an energy of adsorption by up to 0.03 eV (1.5%), a wider cell (where the site was the same) by 0.02 eV (0.8%), and more held layers by 0.02 eV (0.9%), where the percentages are of those energies' mean size. ", "method": "Plane-wave PAW DFT in our DFT code. rev-vdW-DF2 made the structures and vibrations, from starts that learned potentials proposed, and r²SCAN+rVV10, optB88-vdW and RPBE are single points on those structures. optB88-vdW is close kin to rev-vdW-DF2, so their agreement shows little. RPBE has no dispersion, so it binds large fragments too weakly, to the slab and to each other. A star marks what is adsorbed. Energies are electronic, with no zero-point energy unless they say so. PET-MAD ran with D3 dispersion. The slab is Mo64, with its lowest 32 atoms held, in a cell of 1.12 nm² by 22.5 Å, with a dipole correction. Its k-mesh is 2×2 shifted for structures and 3×3 for energies, which are extrapolated from a Gaussian smearing of 0.2 eV. Each energy had a search for lower electronic states. rev-vdW-DF2's also tested for a magnet, and the other methods have spin only where it found one. In a bond or a structure the slab's atoms are marked (s) and the layer's (l), and z is from the slab's highest atom under the layer alone. Atoms count as bonded within 1.22 times the sum of their covalent radii plus 0.1 Å, and hollows of different stacking aren't told apart. Wavenumbers are with the slab held still, so by the reduced mass the stretch of a bond to one of its atoms is too low, by up to about half where that atom is much the lighter. The layer is held still too, so the stretch of a heavy atom's bond to one of its light atoms can be several times too low. The layer's copies are spectators, and whatever the equation names is added to them. Every structure has that same count, which stay whole on the slab but are arranged anew, and its energy is taken against the layer alone, as its own search arranged it, which needn't be the lowest way. What is added can squeeze the spectators into the rest of a small cell, which can cost more than on a wide face at this coverage. Only a metal atom that is added, bare or in a complex, may bond to spectators, and not if one of its ligands is their like. Any other bond to one counts as another species, and so as another step. Whether such a layer would form, or last at a process's temperature, isn't tested here.", "the_layer_alone_in_rev-vdW-DF2": {"copies_by_their_bonds": {"Br to 3 Mo": 4}}, "known_errors": ["Against 9 binding energies of H, O and small molecules on Ru, Rh and Ir, derived from measurements, the mean absolute error was 0.33 eV (29% of the mean size) in rev-vdW-DF2, 0.49 (43%) in r²SCAN+rVV10, 0.33 (29%) in optB88-vdW and 0.29 (25%) in RPBE. In rev-vdW-DF2, all of them were too strong. RPBE's error is mostly that of NH₃ and two alkanes, which it binds too weakly or not at all. In rev-vdW-DF2, 7 differences between them of over 0.2 eV (0.61 on average) were 25% off, and 100% had the right sign. So rev-vdW-DF2 missed our pass mark (0.2 eV and 25%, with differences under 50% off and 85% right in sign). Trends between faces are barely tested. No measured case had a halogen, a precursor or a large ligand, or was on Mo or a compound.", "That check is of clean faces. Among spectators only two values were checked, water's binding among O on Ru and CO's barrier to burning among O on Rh (with 0.44 of a layer, against the measured 0.5), and the mean absolute error was 0.18 eV (20% of the mean size) in rev-vdW-DF2, 0.33 (37%) in r²SCAN+rVV10, 0.18 (21%) in optB88-vdW and 0.27 (30%) in RPBE. These are too few for a pass.", "A lower arrangement may exist. A fragment that is no step's reactant has seldom had such a start.", "Of 161 random states and tops on covered faces, a search twice as long from another seed found one lower by over 0.1 eV for 29 (18%), by 1.12 eV at most, and only a higher one for 25. It found one for 1 of the 2 that had none.", "In 14 random cases with no spin in the narrower cells, VASP's r²SCAN+rVV10 gave the saddles' heights over their two ends within 0.008 eV of this program's on average (1.0% of their mean size), and 0.04 eV at worst."], "search": "The learned potential PET-MAD relaxed 72 starts, and then 32 changes to the lowest. Another learned potential relaxed the lowest again. DFT relaxed 4 of the proposed structures.", "reaction": "NH3(g) → NH2* + 0.5 H2(g)", "its_energy_eV": {"covered": {"rev-vdW-DF2": -1.2, "r²SCAN+rVV10": -1.26, "optB88-vdW": -1.24, "RPBE": -0.63, "range": "0.63 eV, 58% of their mean size (0.06 eV without RPBE)", "signs": "agree"}, "clean": {"rev-vdW-DF2": -1.24, "r²SCAN+rVV10": -1.3, "optB88-vdW": -1.27, "RPBE": -0.73}}, "rise_from_the_clean_face_eV": {"rev-vdW-DF2": 0.04, "r²SCAN+rVV10": 0.05, "optB88-vdW": 0.03, "RPBE": 0.1, "range": "0.07 eV, of values near zero (0.02 eV without RPBE)", "signs": "too near zero to tell"}, "in_rev-vdW-DF2": {"bonded": "N to 2 Mo", "bonded_on_the_clean_face": "N to 2 Mo", "bonds_to_the_slab_Å": {"N1–Mo(s)": [2.17, 2.17]}, "own_bonds_Å": {"N1–H2": 1.02, "N1–H3": 1.02}, "bader_charge_e": -0.5, "bader_charges_e": {"N1": -1.21, "H2": 0.35, "H3": 0.35}, "work_function_eV": {"the_layer_alone": 4.43, "with_it": 4.25}, "wavenumbers_cm-1": "167 294 475 618 652 685 1484 3320 3402", "to_the_nearest_spectators_Å": ["H2–Br(l) 3.19", "H3–Br(l) 3.62", "N1–Br(l) 4.15"], "structure_Å": "N1 0.00 0.00 1.74; H2 0.04 -0.85 2.32; H3 -0.06 0.81 2.37; Mo(s) -1.34 0.10 0.04; Mo(s) 1.36 0.06 0.05; Br(l) -1.88 -3.38 2.09; Br(l) 0.82 4.31 2.06; Br(l) 3.79 -1.67 2.08"}, "run_times": ["a search for a fragment's layers with the learned potential PET-MAD (78 atoms): 1,186 s on 16 vCPUs (AMD EPYC).", "anneals by molecular dynamics, and relaxations with a learned potential, and not DFT (68 atoms): 87 s on one shared H100.", "relaxations with a learned potential, and not DFT, 2 runs (68 to 71 atoms): 1 to 2 s each on one shared H100.", "rev-vdW-DF2 relaxation of a slab in our DFT code, 8 runs (68 to 71 atoms): 43 to 157 s each on 16 vCPUs (AMD EPYC, Intel Xeon).", "rev-vdW-DF2 single point on a slab in our DFT code, with a search for lower electronic states, 3 runs (68 to 71 atoms): 23 to 285 s each on 16 vCPUs (AMD EPYC).", "a search for a fragment's poses with the learned potential PET-MAD (67 atoms): 61 s on 16 vCPUs (AMD EPYC).", "a search for a fragment's poses among spectators with the learned potential PET-MAD (71 atoms): 94 s on 16 vCPUs (AMD EPYC).", "r²SCAN+rVV10 single point on a slab in our DFT code, with a search for lower electronic states, 2 runs (68 to 71 atoms): 98 to 299 s each on 16 vCPUs (AMD EPYC, Intel Xeon).", "optB88-vdW single point on a slab in our DFT code, with a search for lower electronic states, 2 runs (68 to 71 atoms): 29 to 43 s each on 16 vCPUs (AMD EPYC).", "RPBE single point on a slab in our DFT code, with a search for lower electronic states, 2 runs (68 to 71 atoms): 28 to 79 s each on 16 vCPUs (AMD EPYC, Intel Xeon).", "rev-vdW-DF2 force constants of an adsorbate by finite differences in our DFT code (71 atoms): 269 s on 16 vCPUs (AMD EPYC)."]}